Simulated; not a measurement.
{"formula": "Ag2NbF8", "space_group": "C2/m", "property": "phonon spectrum", "method": {"name": "harmonic phonons by finite displacements in r²SCAN+rVV10", "program": "Our DFT code for the forces and phonopy 4.13 for the interpolation, with our own scripts for the force constants and sums", "known_error": "In our tests of r²SCAN, 11 of 136 crystals with a measured structure had an imaginary mode, and in 7 crystals whose lowest mode was at 20i to 73i cm⁻¹, VASP's lay within 9 cm⁻¹ of it."}, "notes": ["The force constants are from frozen waves at 6 distinct wavevectors, on a superlattice that is at least 8 Å across. The softest waves were calculated again with more k-points.", "The electrons are smeared by 0.15 eV, which weakens any anomaly that comes from the Fermi surface.", "The zone's boundary is listed only where a wave doubles the cell.", "The k-points can move a metal's low modes far: in our tests a denser mesh raised one by half in one metal, and made a large imaginary one real in another.", "The spectrum is that of this magnetic state, and weak moments that the real metal lacks could hide an instability.", "The dispersion's lines are in the reciprocal axes of the conventional cell, and run from Γ up to the wave that doubles the primitive cell. A point with * is interpolated, which is least sure for the lowest branches, and can make a real mode imaginary. On a superlattice under 10 Å across, a low mode with * can be off by half or more, as one was in our test of HfVGe.", "A negative frequency is an imaginary one.", "Wavevectors q are in the reciprocal axes of the conventional cell.", "The remaining notes are on the crystal's structure and ground state.", "Without a U, r²SCAN+rVV10 can turn an insulating oxide or halide with moments into a metal.", "r²SCAN+rVV10 can give a metal moments that are too large, or that the real one lacks, and can choose the wrong order."], "caution": "Some of these results are doubtful; see the notes after them.", "values": {"has_imaginary_modes": true, "most_imaginary_frequency_cm-1": -61, "most_imaginary_at": "q = (0, 0, 1/2)", "highest_frequency_cm-1": 681, "optical_frequencies_at_gamma_cm-1": [33, 41, 68, 86, 94, 95, 100, 137, 138, 147, 154, 171, 174, 197, 203, 227, 238, 238, 248, 276, 289, 321, 323, 350, 553, 557, 562, 585, 604, 677], "frequencies_at_zone_boundary_cm-1": {"q = (0, 0, 1/2)": [-61, 16, 32, 64, 66, 72, 90, 100, 106, 108, 112, 138, 138, 145, 145, 159, 162, 165, 167, 210, 214, 250, 265, 271, 285, 287, 296, 546, 562, 576, 594, 628, 676], "q = (1/2, 1/2, 1/2)": [-55, 33, 43, 54, 69, 80, 87, 96, 102, 108, 111, 131, 133, 135, 140, 156, 160, 165, 174, 224, 242, 246, 253, 258, 286, 290, 296, 547, 573, 580, 584, 620, 675], "q = (1, 0, 1/2)": [-53, -31, 29, 67, 67, 71, 92, 104, 105, 106, 111, 132, 133, 143, 149, 158, 160, 162, 179, 217, 221, 256, 262, 277, 278, 284, 292, 556, 577, 578, 583, 612, 673], "q = (1, 0, 0)": [7, 16, 27, 34, 36, 67, 87, 100, 106, 106, 134, 141, 142, 156, 175, 179, 201, 204, 232, 238, 244, 253, 275, 278, 323, 324, 347, 545, 558, 562, 612, 638, 673], "q = (1/2, 1/2, 0)": [26, 31, 55, 61, 64, 65, 75, 80, 81, 109, 117, 130, 149, 163, 166, 173, 198, 210, 225, 239, 246, 254, 280, 284, 315, 328, 346, 550, 558, 562, 590, 630, 675]}, "dispersion_cm-1": {"(ζ, 0, 0)": {"ζ = 0": [0, 0, 0, 33, 41, 68, 86, 94, 95, 100, 137, 138, 147, 154, 171, 174, 197, 203, 227, 238, 238, 248, 276, 289, 321, 323, 350, 553, 557, 562, 585, 604, 677], "ζ = 1/2*": [19, 23, 33, 36, 59, 66, 69, 97, 101, 114, 119, 132, 149, 154, 163, 175, 200, 202, 227, 238, 248, 255, 277, 287, 315, 328, 346, 549, 555, 563, 600, 619, 677], "ζ = 1": [7, 16, 27, 34, 36, 67, 87, 100, 106, 106, 134, 141, 142, 156, 175, 179, 201, 204, 232, 238, 244, 253, 275, 278, 323, 324, 347, 545, 558, 562, 612, 638, 673]}, "(0, ζ, 0)": {"ζ = 0": [0, 0, 0, 33, 41, 68, 86, 94, 95, 100, 137, 138, 147, 154, 171, 174, 197, 203, 227, 238, 238, 248, 276, 289, 321, 323, 350, 553, 557, 562, 585, 604, 677], "ζ = 1/2*": [-14, 21, 27, 61, 64, 75, 77, 79, 90, 102, 133, 137, 145, 168, 168, 181, 197, 209, 225, 236, 246, 247, 275, 284, 322, 323, 348, 548, 558, 563, 599, 621, 676], "ζ = 1": [7, 16, 27, 34, 36, 67, 87, 100, 106, 106, 134, 141, 142, 156, 175, 179, 201, 204, 232, 238, 244, 253, 275, 278, 323, 324, 347, 545, 558, 562, 612, 638, 673]}, "(0, 0, ζ)": {"ζ = 0": [0, 0, 0, 33, 41, 68, 86, 94, 95, 100, 137, 138, 147, 154, 171, 174, 197, 203, 227, 238, 238, 248, 276, 289, 321, 323, 350, 553, 557, 562, 585, 604, 677], "ζ = 1/4*": [-30, 21, 40, 50, 60, 77, 90, 90, 97, 118, 119, 129, 137, 150, 157, 173, 178, 198, 224, 237, 241, 252, 273, 273, 280, 292, 316, 551, 555, 582, 590, 602, 680], "ζ = 1/2": [-61, 16, 32, 64, 66, 72, 90, 100, 106, 108, 112, 138, 138, 145, 145, 159, 162, 165, 167, 210, 214, 250, 265, 271, 285, 287, 296, 546, 562, 576, 594, 628, 676]}}, "density_of_states": {"bin_width_cm-1": 40, "percent_of_modes": [5, 12, 12, 14, 9, 8, 11, 8, 2, 0, 0, 0, 0, 5, 7, 4, 3, 0], "percent_imaginary": 2.8}, "mean_frequency_cm-1": null, "zero_point_energy_meV_per_atom": null, "vibrational_entropy_J_per_K_mol_atoms": null, "isochoric_heat_capacity_J_per_K_mol_atoms": null}, "structure": {"cell": {"a": 9.526, "b": 7.66, "c": 4.448, "beta": 104.84}, "sites": [["Ag", "4i", 0.3638, 0, 0.6803], ["Nb", "2a", 0, 0, 0], ["F", "4i", 0.1262, 0, 0.7317], ["F", "4i", 0.3923, 0, 0.2004], ["F", "8j", 0.1188, 0.1778, 0.2365]], "relaxed_in": "r²SCAN+rVV10", "starting_structure": "a calculated one from the Alexandria database"}, "ground_state": {"method": "r²SCAN+rVV10", "program": "our DFT code", "energy_above_hull_meV_per_atom": 41, "magnetic_order": "ferromagnetic", "kind_of_order_is_decided_in_this_method": false}, "notes_on_the_results": {"notes": ["There are imaginary modes at 3 of the 6 wavevectors that were calculated. The lowest calculated mode is 61i cm⁻¹ at q = (0, 0, 1/2). It has 100% of its kinetic energy on F. F moves furthest. So in r²SCAN the crystal would distort at 0 K, but that functional can invent such a mode in a magnetic metal. In our test it gave a stable ferromagnet (hcp Co) a mode of about 250i cm⁻¹ in two codes, where PBEsol has a real one at 266 cm⁻¹.", "The sums over the modes don't count as values, since they need every mode to be real. With every imaginary mode, which is 2.8% of all, taken as a real one of the same size, the sums over the zone give a mean frequency of 239 cm⁻¹, a zero-point energy of 44.4 meV per atom, and at 298 K an entropy of 31.8 and a heat capacity of 21.6 J/(K·mol of atoms). The lowest gap in the spectrum runs from 350 to 545 cm⁻¹.", "It's calculated as a metal, without LO–TO splitting, so if the real crystal has a gap, the top of each band of modes may be too low.", "The forces are those of its calculated ferromagnetic order at 0 K.", "The remaining notes are on the crystal's structure and ground state.", "The magnetic order is undecided, since the lowest states are too close to rank with confidence.", "The ground state's Fermi level lies about 0.5 eV below a gap of about 2.0 eV, with 1 hole between them for every 11 atoms."]}, "run_times": {"this_property": ["Our DFT code, r²SCAN+rVV10 single point, 122 runs (spin-polarised): from 18 s (11 atoms, 480 k-points) to 2.8 min (22 atoms, 560 k-points) on 16 vCPUs (AMD EPYC), summing to 2.7 h.", "phonopy, phonon spectrum and thermal properties from given force constants (11 atoms): 2 s on 4 vCPUs (AMD EPYC).", "phonopy, phonon density of states from given force constants (11 atoms): 1 s on 4 vCPUs (AMD EPYC).", "phonopy, phonon dispersion from given force constants (11 atoms): 1 s on 4 vCPUs (AMD EPYC).", "Together these used 43 vCPU-hours."]}}